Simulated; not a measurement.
{"material": "amorphous SiO₂/largely crystalline HfO₂ with an oxide layer of 75% Cs and 25% Mg", "family": "dipole layers between amorphous silica and largely crystalline hafnia", "design": {"dopant": "Cs", "codopant": "Mg", "share": 25}, "added_cations_1e14_per_cm2": {"Cs": 5.44, "Mg": 1.81}, "method": "Learned potentials made this structure. NEP89 quenched the two films, and PET-MAD relaxed them, and then, with every mass set to 25 u, melted the middle of the stack at 5000 K, held it at 3200 K for 4.5 ps, cooled it to 1400 K in 9 ps and then to 100 K, and relaxed it. r²SCAN at 500 eV (PAW, Γ point, dipole correction) then relaxed it for up to 12 steps, towards 0.12 eV/Å. Atoms tagged 0 stayed where the potentials put them, and those tagged 2 moved as one body. The undoped stacks' and crystalline oxides' values were calculated beforehand in the DFT code, with the same PAW files. A threshold shift is the vacuum step of a blank, which is the same stack with a layer of HfO₂, less this stack's.", "check_against_measurements": "This method missed its check: for six elements, differences between mean shifts were 0.32 V off, where 0.25 was allowed and predicting no change gives 0.44. That supports a large change's direction, and not its size. The other quantities are unchecked. No measured shift was compared for Cs.", "limits": "There is no silicon channel, gate metal or fixed charge, and the layer was put at the interface by hand. The potentials have no explicit long-range electrostatics. PET-MAD's energies favour large dipoles more than r²SCAN's do, so it probably exaggerates differences between layers. The slab's free faces can set its gap. The melt's height is fixed by an assumed volume for each oxide, which the added thickness mostly repeats.", "note": "This is one small glass. Its step scatters from glass to glass by 0.6 to 1.2 V, depending on the layer, so only the mean of many is a prediction. A state's shares are as the DFT code divides it among the atoms, and another division would give other shares.", "zero_of_the_shifts": "The blank only adds HfO₂ to HfO₂, which should shift nothing, yet its vacuum step lies 0.26 ± 0.05 V from that of the stack with no layer, for an unknown cause. So the zero of these shifts is unsure by about that much, and those from the blank were mostly more negative than the measured ones.", "threshold_shift_of_all_cells_V": {"mean": -1.752, "standard_error": 0.116, "cells": 122, "mean_from_the_stack_with_no_layer": -1.481}, "r2SCAN": {"vacuum_step_hafnia_less_silica_eV": -1.665, "slab_gap_eV": 3.298, "highest_filled_state_shares": {"O": 0.94, "Si": 0.04, "Hf": 0.0, "Cs": 0.02, "Mg": 0.0}, "lowest_empty_state_shares": {"O": 0.41, "Si": 0.0, "Hf": 0.58, "Cs": 0.01, "Mg": 0.0}, "threshold_shift_V": -0.338, "largest_force_left_eV_per_angstrom": 0.163, "dopants": {"Cs": {"effective_coordination_number": 7.4, "oxygen_bond_angstrom": 3.194, "share_of_its_oxygens_on_Si": 0.65, "share_of_its_oxygens_on_Hf": 0.53}, "Mg": {"effective_coordination_number": 3.97, "oxygen_bond_angstrom": 1.985, "share_of_its_oxygens_on_Si": 0.67, "share_of_its_oxygens_on_Hf": 0.44}}, "Si_O_Si_bridges": 42, "oxygens_on_one_Si": 12, "O_O_bonds": 0}, "structure_from_the_learned_potentials": {"cell_angstrom": [10.5, 10.5, 31.0], "elements": "O O Si O Si Si Si O O O O Si O O O O O O O Si O Si O Si O Si Si O O Si O Si O O O O O Si O O Si O Si Si O O Si O O O O Si Si O O O Si O Si O O O O O O O O Si O Si Si O Hf O O Hf O Hf O O Hf O Hf O O O O O Hf Hf O O Hf O O O O Hf O O Hf O O O O O O O Hf Hf O O O O Hf O Hf O Hf Hf O O Hf Hf Hf O O Hf O O Hf O Hf O O O O Hf O Hf O O O O O O Cs Cs O Cs Cs Mg Mg O Cs Cs O", "tags": "0111000110110110100101010110110110111100010001011111101100011000100111012211111112222121122112112121121111221221212222211222112122222111221121211111111111111", "positions_angstrom": [[1.367, 3.552, 9.443], [2.172, 4.271, 11.88], [6.887, 4.879, 9.927], [4.629, 4.902, 12.999], [2.68, 0.043, 7.648], [1.785, 3.06, 7.947], [7.221, 2.867, 6.332], [3.917, 0.029, 15.607], [9.384, 7.914, 11.455], [1.906, 1.447, 7.88], [5.885, 9.581, 14.294], [2.813, 8.089, 12.413], [5.672, 4.278, 9.035], [7.28, 10.001, 12.176], [2.473, 4.466, 14.47], [3.459, 10.0, 8.994], [4.177, 0.733, 13.015], [0.466, 3.497, 7.022], [2.461, 7.602, 8.974], [3.562, 9.852, 17.084], [6.526, 1.433, 5.931], [3.006, 5.003, 13.09], [8.234, 2.994, 7.684], [7.162, 0.207, 10.698], [9.153, 5.465, 6.954], [6.062, 5.605, 12.673], [7.412, 10.125, 13.956], [6.089, 9.77, 7.165], [10.098, 10.452, 12.039], [4.376, 10.057, 14.133], [8.081, 5.749, 9.273], [0.003, 9.024, 11.299], [0.604, 2.157, 11.366], [5.876, 3.805, 6.545], [2.941, 8.382, 16.967], [0.417, 6.616, 19.302], [6.181, 5.808, 11.055], [1.917, 3.014, 10.915], [10.291, 7.312, 8.267], [7.688, 7.738, 7.742], [4.943, 3.433, 7.856], [8.382, 8.875, 14.202], [8.811, 6.591, 8.075], [9.366, 3.856, 6.802], [3.839, 0.305, 6.5], [3.786, 8.348, 11.137], [5.399, 0.698, 6.897], [3.39, 2.213, 11.002], [7.683, 0.982, 14.676], [7.231, 4.505, 13.174], [2.629, 6.557, 12.82], [9.659, 1.45, 11.61], [7.422, 3.177, 12.246], [5.242, 8.067, 8.955], [7.6, 3.664, 10.715], [8.827, 2.436, 12.64], [3.756, 8.474, 9.526], [8.5, 3.417, 5.412], [6.584, 8.789, 8.332], [5.614, 0.744, 10.642], [8.459, 1.189, 10.515], [1.533, 9.385, 7.352], [3.312, 3.668, 7.645], [7.314, 9.8, 9.381], [3.406, 8.845, 13.704], [0.505, 9.265, 9.744], [5.182, 1.82, 8.087], [10.336, 6.629, 17.73], [5.945, 2.474, 12.387], [4.733, 1.57, 11.734], [1.046, 8.33, 8.53], [1.333, 8.638, 12.164], [8.369, 9.674, 24.053], [4.871, 0.609, 25.58], [6.684, 10.245, 20.306], [2.503, 1.996, 18.693], [3.215, 8.09, 19.869], [2.816, 6.787, 18.201], [8.607, 7.096, 21.253], [3.34, 5.506, 19.863], [7.9, 3.657, 20.02], [10.116, 5.541, 23.772], [1.364, 4.422, 24.057], [3.119, 0.286, 23.769], [3.117, 5.533, 23.762], [6.515, 5.145, 19.922], [10.119, 0.291, 23.761], [4.151, 3.044, 18.4], [10.264, 3.607, 18.14], [6.618, 7.009, 25.154], [1.366, 0.608, 25.582], [9.734, 8.014, 17.292], [4.794, 9.449, 20.085], [1.364, 3.05, 25.531], [1.524, 3.198, 17.264], [8.568, 2.013, 21.279], [4.863, 3.051, 25.535], [4.611, 3.831, 20.195], [3.116, 3.007, 23.575], [5.341, 7.663, 21.142], [6.584, 1.27, 21.509], [8.366, 5.861, 25.588], [4.889, 9.739, 18.042], [1.268, 6.121, 17.013], [1.254, 1.064, 22.033], [0.522, 2.044, 19.433], [10.117, 8.264, 23.574], [6.617, 8.262, 23.571], [6.813, 6.292, 21.591], [10.118, 7.011, 25.159], [4.868, 5.86, 25.576], [0.979, 4.34, 21.986], [10.119, 3.015, 23.574], [8.219, 4.631, 21.94], [3.118, 7.006, 25.15], [3.118, 8.259, 23.566], [10.119, 1.758, 25.155], [6.619, 0.29, 23.763], [6.619, 1.756, 25.159], [3.253, 1.352, 21.828], [6.328, 2.479, 19.9], [8.369, 0.608, 25.581], [1.368, 9.673, 24.053], [3.118, 1.756, 25.159], [10.346, 6.006, 21.221], [4.936, 2.445, 21.795], [8.367, 8.303, 25.527], [3.414, 6.714, 21.438], [4.867, 8.301, 25.524], [8.37, 3.05, 25.529], [4.867, 4.418, 24.056], [6.619, 5.537, 23.765], [8.368, 4.425, 24.059], [3.362, 0.452, 20.033], [3.947, 5.694, 17.146], [1.456, 6.973, 21.778], [1.37, 8.301, 25.525], [4.869, 9.672, 24.053], [4.849, 5.166, 21.975], [0.14, 2.591, 21.412], [1.37, 5.86, 25.583], [9.924, 4.269, 20.017], [6.613, 3.011, 23.578], [8.494, 2.843, 18.218], [2.398, 0.358, 17.572], [9.407, 5.313, 17.44], [6.602, 7.052, 16.328], [7.84, 0.013, 17.568], [6.434, 6.965, 13.35], [0.259, 9.494, 19.961], [10.143, 5.862, 13.945], [7.807, 8.035, 12.514], [2.507, 4.636, 16.336], [4.796, 10.339, 22.023], [5.758, 2.897, 15.793], [0.489, 9.843, 15.191], [2.76, 2.911, 20.594]]}, "structure_after_r2SCAN": {"cell_angstrom": [10.5, 10.5, 31.0], "elements": "O O Si O Si Si Si O O O O Si O O O O O O O Si O Si O Si O Si Si O O Si O Si O O O O O Si O O Si O Si Si O O Si O O O O Si Si O O O Si O Si O O O O O O O O Si O Si Si O Hf O O Hf O Hf O O Hf O Hf O O O O O Hf Hf O O Hf O O O O Hf O O Hf O O O O O O O Hf Hf O O O O Hf O Hf O Hf Hf O O Hf Hf Hf O O Hf O O Hf O Hf O O O O Hf O Hf O O O O O O Cs Cs O Cs Cs Mg Mg O Cs Cs O", "tags": "0111000110110110100101010110110110111100010001011111101100011000100111012211111112222121122112112121121111221221212222211222112122222111221121211111111111111", "positions_angstrom": [[1.367, 3.552, 9.443], [2.195, 4.236, 12.008], [6.87, 4.904, 9.942], [4.6, 5.137, 13.056], [2.68, 0.043, 7.648], [1.785, 3.06, 7.947], [7.221, 2.867, 6.332], [3.698, 0.461, 15.312], [9.389, 7.985, 11.534], [1.906, 1.447, 7.88], [5.731, 9.778, 14.232], [2.76, 8.177, 12.406], [5.672, 4.278, 9.035], [7.182, 10.213, 12.118], [2.508, 4.758, 14.604], [3.459, 10.0, 8.994], [4.057, 0.712, 12.716], [0.466, 3.497, 7.022], [2.461, 7.602, 8.974], [3.095, 10.679, 16.816], [6.526, 1.433, 5.931], [2.97, 5.149, 13.146], [8.234, 2.994, 7.684], [7.144, 0.327, 10.598], [9.153, 5.465, 6.954], [6.077, 5.712, 12.673], [7.198, 10.455, 13.876], [6.089, 9.77, 7.165], [10.018, 10.541, 11.934], [4.223, 10.222, 13.986], [8.081, 5.749, 9.273], [-0.01, 9.1, 11.295], [0.567, 2.25, 11.377], [5.876, 3.805, 6.545], [2.188, 9.364, 16.839], [-0.348, 7.382, 19.123], [6.142, 5.841, 11.047], [1.9, 3.077, 10.927], [10.291, 7.312, 8.267], [7.688, 7.738, 7.742], [4.943, 3.433, 7.856], [8.254, 9.315, 14.217], [8.811, 6.591, 8.075], [9.366, 3.856, 6.802], [3.839, 0.305, 6.5], [3.767, 8.382, 11.138], [5.399, 0.698, 6.897], [3.36, 2.301, 10.83], [7.256, 1.406, 14.475], [7.148, 4.53, 13.205], [2.485, 6.634, 12.714], [9.608, 1.543, 11.518], [7.329, 3.2, 12.283], [5.242, 8.067, 8.955], [7.582, 3.719, 10.762], [8.762, 2.453, 12.595], [3.756, 8.474, 9.526], [8.5, 3.417, 5.412], [6.584, 8.789, 8.332], [5.621, 0.891, 10.472], [8.449, 1.289, 10.381], [1.533, 9.385, 7.352], [3.312, 3.668, 7.645], [7.314, 9.8, 9.381], [3.373, 8.882, 13.718], [0.505, 9.265, 9.744], [5.182, 1.82, 8.087], [9.741, 7.462, 17.514], [5.798, 2.588, 12.293], [4.682, 1.646, 11.554], [1.046, 8.33, 8.53], [1.329, 8.841, 12.176], [7.521, 10.565, 23.793], [4.023, 1.501, 25.32], [5.915, 11.108, 20.19], [1.705, 2.831, 18.402], [2.404, 8.988, 19.714], [2.18, 7.705, 17.966], [7.78, 7.959, 20.965], [2.509, 6.396, 19.65], [7.053, 4.521, 19.738], [9.268, 6.433, 23.511], [0.516, 5.314, 23.797], [2.271, 1.177, 23.508], [2.269, 6.425, 23.502], [5.695, 6.026, 19.655], [9.271, 1.182, 23.5], [3.226, 4.091, 18.06], [9.458, 4.426, 17.88], [5.77, 7.901, 24.893], [0.518, 1.499, 25.321], [9.213, 8.899, 17.164], [4.025, 10.299, 19.901], [0.516, 3.941, 25.271], [0.708, 4.014, 16.994], [7.721, 2.901, 21.026], [4.015, 3.943, 25.275], [3.763, 4.738, 19.955], [2.268, 3.899, 23.315], [4.539, 8.524, 20.923], [5.753, 2.185, 21.296], [7.518, 6.753, 25.327], [4.311, 10.504, 17.889], [0.691, 6.946, 16.848], [0.416, 1.934, 21.776], [-0.291, 2.837, 19.152], [9.269, 9.156, 23.314], [5.769, 9.154, 23.31], [6.005, 7.161, 21.33], [9.27, 7.903, 24.899], [4.02, 6.752, 25.316], [0.15, 5.179, 21.726], [9.271, 3.906, 23.313], [7.388, 5.51, 21.679], [2.271, 7.898, 24.89], [2.27, 9.15, 23.306], [9.271, 2.649, 24.895], [5.771, 1.182, 23.503], [5.771, 2.647, 24.898], [2.413, 2.219, 21.542], [5.462, 3.363, 19.644], [7.521, 1.5, 25.321], [0.52, 10.564, 23.792], [2.27, 2.648, 24.899], [9.517, 6.841, 20.978], [4.08, 3.334, 21.556], [7.519, 9.195, 25.266], [2.563, 7.589, 21.225], [4.019, 9.193, 25.264], [7.522, 3.941, 25.268], [4.019, 5.31, 23.796], [5.771, 6.429, 23.505], [7.52, 5.316, 23.798], [2.54, 1.3, 19.738], [3.45, 6.708, 17.023], [0.607, 7.823, 21.584], [0.522, 9.193, 25.265], [4.021, 10.564, 23.792], [4.012, 6.023, 21.72], [-0.708, 3.447, 21.14], [0.522, 6.752, 25.322], [9.082, 5.078, 19.758], [5.765, 3.903, 23.317], [7.637, 3.747, 17.921], [2.147, 1.461, 17.045], [8.787, 6.18, 17.138], [6.209, 7.522, 16.262], [7.265, 0.665, 17.453], [6.568, 7.051, 13.329], [-0.461, 10.253, 19.778], [10.055, 5.842, 13.912], [7.846, 8.286, 12.611], [2.302, 5.178, 16.472], [3.931, 11.223, 21.78], [5.246, 3.298, 15.64], [0.137, 10.584, 15.016], [1.947, 3.767, 20.29]]}, "run_times": ["melt and quench of 2 cells with the learned potential PET-MAD, 64 runs (157 atoms): 2,923 to 5,324 s each on 4 vCPUs (AMD EPYC, Intel Xeon).", "r²SCAN relaxation, 126 runs (157 atoms): 111 to 1,093 s each on 16 vCPUs (AMD EPYC, Intel Xeon).", "HSE06 single point, 4 runs (157 atoms): 379 to 848 s each on 16 vCPUs (AMD EPYC, Intel Xeon)."]}